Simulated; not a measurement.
{"formula": "Y2O3", "space_group": "Pnma", "property": "shifts of the vibrations at Γ with pressure", "method": {"name": "harmonic modes at Γ, from force constants by perturbation theory in r²SCAN, in cells with 2% less and more volume, with the shape and atoms relaxed", "program": "The DFT code, with our own scripts for the modes and their slopes", "known_error": "In our tests on 14 insulators without moments, half of 62 measured slopes, all under 10 cm⁻¹ per GPa, were met within 0.4, and nine in ten within 1.1."}, "notes": ["A Grüneisen parameter is −d ln ν/d ln V, and a slope is that times the frequency over the bulk modulus, both at zero pressure and 0 K.", "In our tests, two codes' Grüneisen parameters differed by up to 0.15 for lines above 170 cm⁻¹, and mostly by up to 0.4 for those from 90 to 150, and none under 90 was compared. For a line near 90 cm⁻¹ that pressure softens fast, they were −5.9 and −4.4.", "Polar modes are taken at their transverse frequencies.", "The remaining notes are on the crystal's structure and ground state.", "The gap in r²SCAN is typically 20 to 30% too narrow, by our tests."], "caution": "The crystal's structure or ground state is in some doubt; see the notes after the results.", "values": {"highest_mode_slope_cm-1_per_GPa": 4.3, "highest_mode_gruneisen_parameter": 1.1, "least_gruneisen_parameter_of_modes_from_50_cm-1": 0.61, "modes": [{"frequency_cm-1": 72, "symmetry": "B1g", "allowed_in": "Raman", "gruneisen_parameter": 3.7, "slope_cm-1_per_GPa": 1.7, "kinetic_energy_and_motion": "Y 89%"}, {"frequency_cm-1": 78, "symmetry": "Ag", "allowed_in": "Raman", "gruneisen_parameter": 2.9, "slope_cm-1_per_GPa": 1.5, "kinetic_energy_and_motion": "Y 87%"}, {"frequency_cm-1": 78, "symmetry": "Au", "allowed_in": "neither Raman nor infrared", "gruneisen_parameter": 4.8, "slope_cm-1_per_GPa": 2.4, "kinetic_energy_and_motion": "Y 85%, O 15%"}, {"frequency_cm-1": 87, "symmetry": "B3g", "allowed_in": "Raman", "gruneisen_parameter": 7.0, "slope_cm-1_per_GPa": 4.0, "kinetic_energy_and_motion": "Y 96%"}, {"frequency_cm-1": 95, "symmetry": "Au", "allowed_in": "neither Raman nor infrared", "gruneisen_parameter": 4.1, "slope_cm-1_per_GPa": 2.6, "kinetic_energy_and_motion": "Y 89%"}, {"frequency_cm-1": 99, "symmetry": "B1u", "allowed_in": "infrared", "gruneisen_parameter": 1.6, "slope_cm-1_per_GPa": 1.0, "kinetic_energy_and_motion": "Y 78%, O 22%"}, {"frequency_cm-1": 109, "symmetry": "B3u", "allowed_in": "infrared", "gruneisen_parameter": 6.4, "slope_cm-1_per_GPa": 4.6, "kinetic_energy_and_motion": "Y 74%, O 26%"}, {"frequency_cm-1": 122, "symmetry": "B2u", "allowed_in": "infrared", "gruneisen_parameter": 2.8, "slope_cm-1_per_GPa": 2.2, "kinetic_energy_and_motion": "Y 91%"}, {"frequency_cm-1": 126, "symmetry": "B2g", "allowed_in": "Raman", "gruneisen_parameter": 6.6, "slope_cm-1_per_GPa": 5.4, "kinetic_energy_and_motion": "Y 71%, O 29%"}, {"frequency_cm-1": 132, "symmetry": "Ag", "allowed_in": "Raman", "gruneisen_parameter": 2.9, "slope_cm-1_per_GPa": 2.5, "kinetic_energy_and_motion": "Y 88%"}, {"frequency_cm-1": 152, "symmetry": "B1u", "allowed_in": "infrared", "gruneisen_parameter": 6.6, "slope_cm-1_per_GPa": 6.5, "kinetic_energy_and_motion": "O 75%, Y 25%"}, {"frequency_cm-1": 159, "symmetry": "B3g", "allowed_in": "Raman", "gruneisen_parameter": 1.3, "slope_cm-1_per_GPa": 1.3, "kinetic_energy_and_motion": "Y 94%"}, {"frequency_cm-1": 165, "symmetry": "B1g", "allowed_in": "Raman", "gruneisen_parameter": 1.3, "slope_cm-1_per_GPa": 1.4, "kinetic_energy_and_motion": "Y 96%"}, {"frequency_cm-1": 165, "symmetry": "B3u", "allowed_in": "infrared", "gruneisen_parameter": 1.6, "slope_cm-1_per_GPa": 1.8, "kinetic_energy_and_motion": "Y 88%"}, {"frequency_cm-1": 166, "symmetry": "Ag", "allowed_in": "Raman", "gruneisen_parameter": 4.6, "slope_cm-1_per_GPa": 5.0, "kinetic_energy_and_motion": "Y 76%, O 24%"}, {"frequency_cm-1": 171, "symmetry": "B2g", "allowed_in": "Raman", "gruneisen_parameter": 1.68, "slope_cm-1_per_GPa": 1.9, "kinetic_energy_and_motion": "Y 84%, O 16%"}, {"frequency_cm-1": 207, "symmetry": "B3u", "allowed_in": "infrared", "gruneisen_parameter": 1.96, "slope_cm-1_per_GPa": 2.6, "kinetic_energy_and_motion": "Y 84%, O 16%"}, {"frequency_cm-1": 230, "symmetry": "B2g", "allowed_in": "Raman", "gruneisen_parameter": 1.29, "slope_cm-1_per_GPa": 1.9, "kinetic_energy_and_motion": "Y 96%"}, {"frequency_cm-1": 236, "symmetry": "B1u", "allowed_in": "infrared", "gruneisen_parameter": 2.44, "slope_cm-1_per_GPa": 3.8, "kinetic_energy_and_motion": "Y 77%, O 23%"}, {"frequency_cm-1": 247, "symmetry": "Ag", "allowed_in": "Raman", "gruneisen_parameter": 1.22, "slope_cm-1_per_GPa": 2.0, "kinetic_energy_and_motion": "Y 70%, O 30%"}, {"frequency_cm-1": 259, "symmetry": "B2g", "allowed_in": "Raman", "gruneisen_parameter": 2.2, "slope_cm-1_per_GPa": 3.7, "kinetic_energy_and_motion": "Y 61%, O 39%"}, {"frequency_cm-1": 265, "symmetry": "B3u", "allowed_in": "infrared", "gruneisen_parameter": 1.75, "slope_cm-1_per_GPa": 3.0, "kinetic_energy_and_motion": "O 59%, Y 41%"}, {"frequency_cm-1": 279, "symmetry": "Au", "allowed_in": "neither Raman nor infrared", "gruneisen_parameter": 3.52, "slope_cm-1_per_GPa": 6.4, "kinetic_energy_and_motion": "O 83%, Y 17%; stretches Y–O"}, {"frequency_cm-1": 284, "symmetry": "B1u", "allowed_in": "infrared", "gruneisen_parameter": 1.49, "slope_cm-1_per_GPa": 2.8, "kinetic_energy_and_motion": "Y 92%"}, {"frequency_cm-1": 290, "symmetry": "B2g", "allowed_in": "Raman", "gruneisen_parameter": 1.5, "slope_cm-1_per_GPa": 2.8, "kinetic_energy_and_motion": "Y 56%, O 44%"}, {"frequency_cm-1": 298, "symmetry": "B2u", "allowed_in": "infrared", "gruneisen_parameter": 2.9, "slope_cm-1_per_GPa": 5.6, "kinetic_energy_and_motion": "O 90%; stretches Y–O"}, {"frequency_cm-1": 305, "symmetry": "B1g", "allowed_in": "Raman", "gruneisen_parameter": 2.29, "slope_cm-1_per_GPa": 4.6, "kinetic_energy_and_motion": "O 89%; stretches Y–O"}, {"frequency_cm-1": 305, "symmetry": "B2u", "allowed_in": "infrared", "gruneisen_parameter": 2.36, "slope_cm-1_per_GPa": 4.7, "kinetic_energy_and_motion": "O 83%, Y 17%; stretches Y–O"}, {"frequency_cm-1": 307, "symmetry": "Ag", "allowed_in": "Raman", "gruneisen_parameter": 1.74, "slope_cm-1_per_GPa": 3.5, "kinetic_energy_and_motion": "O 56%, Y 44%"}, {"frequency_cm-1": 310, "symmetry": "B1u", "allowed_in": "infrared", "gruneisen_parameter": 1.01, "slope_cm-1_per_GPa": 2.0, "kinetic_energy_and_motion": "O 85%"}, {"frequency_cm-1": 315, "symmetry": "B3u", "allowed_in": "infrared", "gruneisen_parameter": 1.05, "slope_cm-1_per_GPa": 2.2, "kinetic_energy_and_motion": "O 90%"}, {"frequency_cm-1": 320, "symmetry": "B3g", "allowed_in": "Raman", "gruneisen_parameter": 2.87, "slope_cm-1_per_GPa": 6.0, "kinetic_energy_and_motion": "O 95%; stretches Y–O"}, {"frequency_cm-1": 327, "symmetry": "Ag", "allowed_in": "Raman", "gruneisen_parameter": 1.72, "slope_cm-1_per_GPa": 3.7, "kinetic_energy_and_motion": "O 85%, Y 15%"}, {"frequency_cm-1": 327, "symmetry": "B3u", "allowed_in": "infrared", "gruneisen_parameter": 1.93, "slope_cm-1_per_GPa": 4.1, "kinetic_energy_and_motion": "O 95%"}, {"frequency_cm-1": 329, "symmetry": "B1u", "allowed_in": "infrared", "gruneisen_parameter": 2.19, "slope_cm-1_per_GPa": 4.7, "kinetic_energy_and_motion": "O 77%, Y 23%; stretches Y–O"}, {"frequency_cm-1": 349, "symmetry": "Au", "allowed_in": "neither Raman nor infrared", "gruneisen_parameter": 2.11, "slope_cm-1_per_GPa": 4.8, "kinetic_energy_and_motion": "O 95%; stretches Y–O"}, {"frequency_cm-1": 357, "symmetry": "B1g", "allowed_in": "Raman", "gruneisen_parameter": 2.63, "slope_cm-1_per_GPa": 6.1, "kinetic_energy_and_motion": "O 99%; stretches Y–O"}, {"frequency_cm-1": 366, "symmetry": "B2g", "allowed_in": "Raman", "gruneisen_parameter": 1.3, "slope_cm-1_per_GPa": 3.1, "kinetic_energy_and_motion": "O 98%; stretches Y–O"}, {"frequency_cm-1": 368, "symmetry": "B3g", "allowed_in": "Raman", "gruneisen_parameter": 2.24, "slope_cm-1_per_GPa": 5.4, "kinetic_energy_and_motion": "O 99%; stretches Y–O"}, {"frequency_cm-1": 368, "symmetry": "Ag", "allowed_in": "Raman", "gruneisen_parameter": 1.35, "slope_cm-1_per_GPa": 3.3, "kinetic_energy_and_motion": "O 90%; stretches Y–O"}, {"frequency_cm-1": 413, "symmetry": "Ag", "allowed_in": "Raman", "gruneisen_parameter": 0.98, "slope_cm-1_per_GPa": 2.6, "kinetic_energy_and_motion": "O 95%"}, {"frequency_cm-1": 416, "symmetry": "B3u", "allowed_in": "infrared", "gruneisen_parameter": 1.43, "slope_cm-1_per_GPa": 3.9, "kinetic_energy_and_motion": "O 99%; stretches Y–O"}, {"frequency_cm-1": 422, "symmetry": "Au", "allowed_in": "neither Raman nor infrared", "gruneisen_parameter": 0.82, "slope_cm-1_per_GPa": 2.3, "kinetic_energy_and_motion": "O 96%"}, {"frequency_cm-1": 423, "symmetry": "B3g", "allowed_in": "Raman", "gruneisen_parameter": 0.71, "slope_cm-1_per_GPa": 2.0, "kinetic_energy_and_motion": "O 96%"}, {"frequency_cm-1": 428, "symmetry": "B2u", "allowed_in": "infrared", "gruneisen_parameter": 0.89, "slope_cm-1_per_GPa": 2.5, "kinetic_energy_and_motion": "O 96%"}, {"frequency_cm-1": 429, "symmetry": "B1g", "allowed_in": "Raman", "gruneisen_parameter": 0.78, "slope_cm-1_per_GPa": 2.2, "kinetic_energy_and_motion": "O 96%"}, {"frequency_cm-1": 437, "symmetry": "B2g", "allowed_in": "Raman", "gruneisen_parameter": 1.04, "slope_cm-1_per_GPa": 3.0, "kinetic_energy_and_motion": "O 98%"}, {"frequency_cm-1": 459, "symmetry": "B1u", "allowed_in": "infrared", "gruneisen_parameter": 1.07, "slope_cm-1_per_GPa": 3.2, "kinetic_energy_and_motion": "O 94%"}, {"frequency_cm-1": 464, "symmetry": "B2g", "allowed_in": "Raman", "gruneisen_parameter": 0.95, "slope_cm-1_per_GPa": 2.9, "kinetic_energy_and_motion": "O 88%"}, {"frequency_cm-1": 495, "symmetry": "Ag", "allowed_in": "Raman", "gruneisen_parameter": 1.32, "slope_cm-1_per_GPa": 4.3, "kinetic_energy_and_motion": "O 99%; stretches Y–O"}, {"frequency_cm-1": 548, "symmetry": "B1u", "allowed_in": "infrared", "gruneisen_parameter": 0.61, "slope_cm-1_per_GPa": 2.2, "kinetic_energy_and_motion": "O 99%; stretches Y–O"}, {"frequency_cm-1": 565, "symmetry": "Ag", "allowed_in": "Raman", "gruneisen_parameter": 0.68, "slope_cm-1_per_GPa": 2.5, "kinetic_energy_and_motion": "O 97%; stretches Y–O"}, {"frequency_cm-1": 568, "symmetry": "B2g", "allowed_in": "Raman", "gruneisen_parameter": 0.7, "slope_cm-1_per_GPa": 2.6, "kinetic_energy_and_motion": "O 94%; stretches Y–O"}, {"frequency_cm-1": 573, "symmetry": "B3u", "allowed_in": "infrared", "gruneisen_parameter": 1.15, "slope_cm-1_per_GPa": 4.3, "kinetic_energy_and_motion": "O 92%; stretches Y–O"}, {"frequency_cm-1": 588, "symmetry": "B3u", "allowed_in": "infrared", "gruneisen_parameter": 0.68, "slope_cm-1_per_GPa": 2.6, "kinetic_energy_and_motion": "O 91%; stretches Y–O"}, {"frequency_cm-1": 598, "symmetry": "B2g", "allowed_in": "Raman", "gruneisen_parameter": 1.04, "slope_cm-1_per_GPa": 4.1, "kinetic_energy_and_motion": "O 93%; stretches Y–O"}, {"frequency_cm-1": 598, "symmetry": "B1u", "allowed_in": "infrared", "gruneisen_parameter": 1.1, "slope_cm-1_per_GPa": 4.3, "kinetic_energy_and_motion": "O 97%; stretches Y–O"}], "bulk_modulus_GPa": 153, "percent_change_of_axes_for_1_percent_of_volume": {"a": 0.27, "b": 0.23, "c": 0.5}}, "measured": ["Measured on Y2O3 (cubic, Ia-3): bulk modulus 150 GPa.", "Measured on Y2O3 (Ia-3): bulk modulus 146 GPa (powder, equation of state).", "Measured on Y2O3 (Ia-3): bulk modulus 143 GPa."], "structure": {"cell": {"a": 5.975, "b": 3.315, "c": 12.926}, "sites": [["Y", "4c", 0.1822, 0.25, 0.198], ["Y", "4c", 0.2594, 0.25, 0.9492], ["O", "4c", 0.0255, 0.25, 0.3916], ["O", "4c", 0.1287, 0.25, 0.7806], ["O", "4c", 0.3614, 0.25, 0.5631]], "relaxed_in": "r²SCAN", "starting_structure": "a calculated one from the Materials Cloud three-dimensional crystals database, as copied in the data set Massive Atomic Diversity"}, "ground_state": {"method": "r²SCAN", "program": "dft", "energy_above_hull_meV_per_atom": 101, "magnetic_order": "none"}, "notes_on_the_results": {"notes": ["A separate calculation of its harmonic spectrum, by frozen waves, found no imaginary mode at its own wavevectors.", "The remaining notes are on the crystal's structure and ground state.", "The crystal lies 101 meV per atom above another structure of this formula, a measured one (COD 1513300) in space group Ia-3."]}, "run_times": {"this_property": ["r²SCAN relaxation in a fixed cell, 6 runs (20 atoms, 160 k-points): from 13 s (3 steps) to 33 s (5 steps) on 16 vCPUs (AMD EPYC), summing to 1.8 min.", "r²SCAN DFPT Γ-point phonons with their ground state, 3 runs (20 atoms, 36 k-points): 24 to 37 s each on 16 vCPUs, summing to 87 s.", "Together these used 52 vCPU-minutes."]}}